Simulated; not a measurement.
{"formula": "Ag2CdSnS4", "space_group": "Pmn2_1", "property": "large polarons", "method": {"name": "r²SCAN+rVV10, by Fröhlich's model and Feynman's solution of it, from the band masses, the Born charges and the vibrations at Γ, with the response to a field in r²SCAN", "program": "dft", "known_error": "In our tests on six simple semiconductors and halides, the electrons' coupling lay within 20% of the value that follows from measurements in five (listed by Devreese, arXiv:cond-mat/0004497) and was half of it in CuCl (whose measured phonon we took from memory), and holes, edges of d or f bands and compounds of Pb, Bi or Po weren't tested."}, "notes": ["Spin–orbit coupling is left out. Where an edge is made of the levels of Sn, other than s levels, it can change that carrier's mass severalfold, and the other values change with the mass.", "Masses are in electron masses, at the polar phonons' energy from each band edge, and α is the Fröhlich coupling. The model leaves out short-range forces, which can trap a carrier whatever its α.", "The remaining notes are on the crystal's structure and ground state.", "r²SCAN+rVV10 puts Cu's and Ag's filled d levels too high, so such a compound's gap is typically 0.6 to 1.1 eV too narrow, and can close."], "caution": "Some of these results are doubtful; see the notes after them.", "values": {"electron_frohlich_coupling": 0.354, "electron_polaron_binding_meV": 11, "electron_polaron_mass_m_e": 0.15, "hole_frohlich_coupling": 0.815, "hole_polaron_binding_meV": 26, "hole_polaron_mass_m_e": 0.78, "mean_longitudinal_polar_phonon_meV": 31}, "structure": {"cell": {"a": 7.993, "b": 7.169, "c": 6.752}, "sites": [["Ag", "4b", 0.2461, 0.1727, 0], ["Cd", "2a", 0, 0.3463, 0.4821], ["Sn", "2a", 0, 0.6691, 0.9857], ["S", "2a", 0, 0.3555, 0.8596], ["S", "2a", 0, 0.6725, 0.3424], ["S", "4b", 0.2433, 0.838, 0.8715]], "relaxed_in": "r²SCAN+rVV10", "starting_structure": "a calculated one from the Open Quantum Materials Database"}, "ground_state": {"method": "r²SCAN+rVV10", "program": "dft", "energy_above_hull_meV_per_atom": 8, "magnetic_order": "none"}, "notes_on_the_results": {"notes": ["ε∞ is 6.60 and ε₀ is 9.36, and 1/ε∞ − 1/ε₀, as a mean over directions, is 0.0445. The longitudinal polar modes that screen most lie between 16 and 45 meV.", "Electrons, at Γ: the conductivity mass is 0.14, and α uses ⟨√m⟩² = 0.13. Summed over the polar modes, α is 0.35, and with a mean phonon of 31 meV the length √(ħ/2mω) is 30.3 Å. The polaron is bound by 10.9 meV, and its mass is 0.15.", "Holes, at Γ: the conductivity mass is 0.61, and α uses ⟨√m⟩² = 0.78. Summed over the polar modes, α is 0.81, and with a mean phonon of 31 meV the length √(ħ/2mω) is 12.5 Å. The polaron is bound by 25.7 meV, and its mass is 0.78. With the band's anisotropy, the coupling adds to the polaron's mass, to first order, as α = 1.32 would in a round band. By direction and band, the masses run from about 0.15 to 2.4 or more, so one mass stands for them only roughly.", "Each band within 0.12 eV of an edge is calculated out to 0.4 Å⁻¹ from it, and interpolated smoothly between the calculated directions. The conductivity mass is from the carriers' mean squared speed in those bands, by Boltzmann's weights. Their kT is set to two fifths of the phonons' energy, so that a parabolic band's current would be carried at that energy.", "For the coupling and the range of masses, a band is taken as a parabola in each direction, which understates α and the polaron's mass where it flattens further out. Where it doesn't reach the phonons' energy, the parabola is fitted where it comes nearest to that, and is rough. In the coupling, a split-off band counts by its Boltzmann factor at 300 K, or is left out if it's over 0.04 eV away and flat in some direction. A polaron's mass is the conductivity mass times the factor that Feynman's whole solution gives for the ellipsoid that best fits its band.", "With so narrow a calculated gap, ε∞ and a light band's mass can be far off, and the polarons' values with them."]}, "run_times": {"this_property": ["r²SCAN+rVV10 finite-difference Γ-point phonons with their ground state (16 atoms, 96 k-points): 4.5 min on 16 vCPUs (AMD EPYC).", "r²SCAN DFPT permittivity and Born charges with their ground state (16 atoms, 96 k-points, further k-points of its own for the field's response): 2.0 min on 16 vCPUs (AMD EPYC).", "r²SCAN+rVV10 single point with band energies (16 atoms, 72 k-points, bands at 56 k-points): 22 s on 16 vCPUs (AMD EPYC).", "Together these used 1.8 vCPU-hours."]}}